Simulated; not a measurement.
{"material": "amorphous Al₀.₆Be₀.₄O₁.₃ on GaN", "family": "amorphous insulators on GaN and silicon carbide", "design": {"channel": "GaN", "host": "Al", "guest": "Be", "share": 0.4, "nitrogen": 0}, "what": "one cell of amorphous Al₀.₆Be₀.₄O₁.₃", "formula": "Al34Be23O74", "method": "Quenched from the melt with the learned potential PET-MAD, which also gave the vibrations, and relaxed with its cell in r²SCAN (our DFT code). The gap with vibrations is from one snapshot, so its difference from the gap at rest is noisy. A gap is at Γ. It passes over one filled level for every 20 anions, and up to as many empty ones that are spread over fewer than ten atoms. The optical permittivity is from r²SCAN in VASP.", "check_against_measurements": {"summary": "Barriers for holes were compared with 18 photoemission values from three groups, mostly of simple oxides on GaN. A change of insulator within one group's values was 0.63 eV off, against 1.03 eV for predicting no change, but among the metal oxides alone it was hardly better than predicting no change. Barriers for electrons failed the same check (1.6 eV off, no better than no change), and oxynitrides, the interface's own dipole and the other properties are unchecked.", "properties": {"barrier for holes": {"bar": "missed, with an error in a change of 0.63 eV, where 0.5 was allowed and predicting no change gives 1.03", "least_change_taken_as_resolved": "0.65 eV"}}, "failed": {"barrier for electrons": "an error in a change of 1.63 eV, against a bar of 0.50 and 1.60 for predicting no change"}}, "known_limit": "Against 12 measured cases on GaN and SiC, ten of this method's conduction edges were within about 0.8 eV, as often high as low. MgO's was about 3 eV too low, and that of an oxide of Al and Ti 1.5 eV too high. So a change in the barrier for electrons between insulators was no better than predicting none.", "caveats": ["By our own rule, a cell is partly crystallised if its cations' strongest Bragg peak is over half a perfect crystal's. Glassy ones have 0.15 to 0.4 of it, and some lie between.", "The hybrid's gaps of these glasses can miss those of real films by about 2 eV either way. Silica's is 9.9 eV against a measured 8.9 (Afanas'ev and Stesmans, 2000), and MgO's barriers on GaN are 2.3 eV for holes and 0.1 for electrons, against a measured 1.2 and 2.8 (Supardan and colleagues, 2019)."], "quench_ps": 14.7, "partly_crystallised": false, "density_g_cm3": 2.656, "optical_permittivity_zz": 2.585, "gap_ev": {"r2scan": 4.637, "hse06": 5.74, "dielectric_dependent_pbe0": 7.856, "dielectric_dependent_pbe0_with_vibrations": 7.673}, "cations": {"Al": {"anions_around": 4.235, "median_bond_angstrom": 1.783}, "Be": {"anions_around": 3.391, "median_bond_angstrom": 1.582}}, "largest_force_left_ev_angstrom": 0.07, "structure_from_learned_potential": {"lattice_angstrom": [[11.305, 0.0, 0.0], [0.0, 11.305, 0.0], [0.0, 0.0, 11.305]], "sites_fractional": [["Be", 0.4721, 0.3702, 0.2073], ["O", 0.5383, 0.6427, 0.4482], ["Al", 0.8236, 0.5154, 0.7975], ["Be", 0.0768, 0.0679, 0.1157], ["O", 0.3133, 0.5271, 0.5322], ["O", 0.0171, 0.3831, 0.9855], ["Al", 0.8645, 0.2015, 0.2003], ["O", 0.1034, 0.8046, 0.6411], ["O", 0.1796, 0.1693, 0.0424], ["O", 0.0771, 0.5816, 0.5709], ["Be", 0.1834, 0.5535, 0.4941], ["Be", 0.8385, 0.8386, 0.4475], ["Al", 0.3822, 0.6296, 0.6308], ["O", 0.6535, 0.6789, 0.9633], ["O", 0.22, 0.9365, 0.8157], ["O", 0.5817, 0.1302, 0.4237], ["Al", 0.0867, 0.4433, 0.8558], ["Al", 0.2955, 0.6499, 0.9117], ["O", 0.9234, 0.9749, 0.6796], ["O", 0.9724, 0.4673, 0.7512], ["Be", 0.6335, 0.8781, 0.6896], ["Be", 0.4431, 0.0919, 0.8851], ["Al", 0.0481, 0.2281, 0.9754], ["O", 0.176, 0.5632, 0.359], ["Be", 0.6141, 0.6467, 0.5734], ["Be", 0.2434, 0.2286, 0.3598], ["Al", 0.4905, 0.4473, 0.9953], ["O", 0.4739, 0.785, 0.0903], ["O", 0.2955, 0.9225, 0.153], ["O", 0.9629, 0.156, 0.0879], ["Al", 0.2666, 0.0596, 0.7282], ["Al", 0.7333, 0.2783, 0.6705], ["O", 0.192, 0.3819, 0.17], ["O", 0.737, 0.2776, 0.5152], ["Al", 0.8185, 0.5235, 0.4447], ["O", 0.3917, 0.0018, 0.974], ["O", 0.6645, 0.858, 0.8191], ["O", 0.7588, 0.1456, 0.743], ["O", 0.3303, 0.9588, 0.6317], ["Al", 0.3413, 0.0268, 0.2568], ["O", 0.5208, 0.3781, 0.497], ["O", 0.7193, 0.4171, 0.733], ["O", 0.7744, 0.9661, 0.4741], ["O", 0.4075, 0.3447, 0.0876], ["O", 0.575, 0.0846, 0.8581], ["Be", 0.5259, 0.6898, 0.0068], ["Al", 0.8874, 0.2785, 0.4732], ["Be", 0.7844, 0.7077, 0.6296], ["O", 0.0716, 0.7677, 0.2512], ["O", 0.4925, 0.0391, 0.2132], ["Be", 0.9962, 0.8826, 0.607], ["Al", 0.2338, 0.9323, 0.9769], ["Al", 0.318, 0.579, 0.2931], ["O", 0.258, 0.7761, 0.9923], ["Al", 0.3224, 0.7645, 0.145], ["Al", 0.5991, 0.1473, 0.2675], ["Be", 0.5966, 0.2522, 0.5115], ["O", 0.5042, 0.8865, 0.4304], ["O", 0.6581, 0.7771, 0.6067], ["Be", 0.1747, 0.2396, 0.5293], ["O", 0.5884, 0.3015, 0.2368], ["Be", 0.3089, 0.2907, 0.7824], ["O", 0.2689, 0.6111, 0.148], ["O", 0.7436, 0.5936, 0.5544], ["O", 0.5775, 0.2435, 0.6609], ["Al", 0.8945, 0.0466, 0.5408], ["Al", 0.0685, 0.2413, 0.7027], ["O", 0.3503, 0.1608, 0.8099], ["O", 0.7967, 0.6666, 0.767], ["O", 0.1832, 0.5399, 0.9328], ["Al", 0.3721, 0.383, 0.5481], ["Al", 0.3603, 0.8993, 0.4945], ["O", 0.3051, 0.6882, 0.7607], ["Al", 0.2734, 0.2657, 0.1211], ["Al", 0.5516, 0.4954, 0.4014], ["O", 0.8723, 0.9215, 0.1197], ["O", 0.1725, 0.1435, 0.642], ["O", 0.9959, 0.1797, 0.8318], ["O", 0.9033, 0.7703, 0.5585], ["O", 0.0779, 0.9682, 0.0135], ["Be", 0.4818, 0.7504, 0.3879], ["Be", 0.7075, 0.7309, 0.8503], ["O", 0.8311, 0.3525, 0.1585], ["Be", 0.0282, 0.7035, 0.5883], ["O", 0.2979, 0.2804, 0.4695], ["Al", 0.1157, 0.0288, 0.3866], ["Al", 0.6987, 0.4248, 0.2016], ["O", 0.7356, 0.106, 0.1989], ["Be", 0.0193, 0.4569, 0.6009], ["Be", 0.7511, 0.9847, 0.1334], ["O", 0.3054, 0.1787, 0.2487], ["O", 0.8387, 0.8043, 0.3133], ["Al", 0.5419, 0.4085, 0.7267], ["O", 0.9173, 0.4242, 0.5063], ["O", 0.5274, 0.3753, 0.8729], ["Al", 0.6817, 0.982, 0.9078], ["Al", 0.6169, 0.9884, 0.4886], ["O", 0.8187, 0.5103, 0.9535], ["Al", 0.9063, 0.4721, 0.078], ["Be", 0.7164, 0.5779, 0.0326], ["Al", 0.8876, 0.0754, 0.7891], ["O", 0.107, 0.3481, 0.5939], ["O", 0.936, 0.1904, 0.5948], ["O", 0.6432, 0.9531, 0.0544], ["O", 0.3792, 0.374, 0.7005], ["Al", 0.248, 0.8262, 0.6954], ["O", 0.8983, 0.1983, 0.3478], ["O", 0.9113, 0.5978, 0.3466], ["Al", 0.4889, 0.9414, 0.0835], ["O", 0.3763, 0.7264, 0.3022], ["O", 0.0593, 0.0074, 0.2442], ["O", 0.2717, 0.9785, 0.3908], ["O", 0.0266, 0.5521, 0.1422], ["O", 0.1719, 0.3185, 0.8168], ["Be", 0.8314, 0.6711, 0.2599], ["O", 0.4363, 0.4743, 0.2936], ["O", 0.6087, 0.4855, 0.09], ["O", 0.5217, 0.5672, 0.6661], ["Al", 0.1653, 0.5074, 0.0901], ["O", 0.3335, 0.7592, 0.5566], ["O", 0.4315, 0.5926, 0.9642], ["Al", 0.966, 0.8754, 0.2358], ["O", 0.6981, 0.4783, 0.3495], ["Be", 0.6098, 0.1161, 0.7256], ["O", 0.0113, 0.9609, 0.4782], ["O", 0.8401, 0.0023, 0.9158], ["Al", 0.0511, 0.621, 0.2826], ["Be", 0.9381, 0.9645, 0.0084], ["O", 0.7916, 0.5867, 0.1564], ["O", 0.1285, 0.179, 0.4099], ["O", 0.5962, 0.0011, 0.6414]]}, "structure_after_r2scan": {"lattice_angstrom": [[11.135, -0.07, -0.073], [-0.07, 11.207, -0.022], [-0.073, -0.022, 11.568]], "sites_fractional": [["Be", 0.4761, 0.3704, 0.2049], ["O", 0.5386, 0.6415, 0.4482], ["Al", 0.8251, 0.5173, 0.7995], ["Be", 0.0749, 0.0656, 0.1159], ["O", 0.3143, 0.5257, 0.5318], ["O", 0.0183, 0.3813, 0.9832], ["Al", 0.8654, 0.2045, 0.1997], ["O", 0.1028, 0.8052, 0.644], ["O", 0.1795, 0.1671, 0.043], ["O", 0.0812, 0.5832, 0.5682], ["Be", 0.186, 0.5559, 0.4899], ["Be", 0.8433, 0.8415, 0.4455], ["Al", 0.3802, 0.6268, 0.6345], ["O", 0.6556, 0.6812, 0.963], ["O", 0.2222, 0.9361, 0.8152], ["O", 0.5826, 0.1314, 0.4246], ["Al", 0.0877, 0.4431, 0.8566], ["Al", 0.2962, 0.6524, 0.9115], ["O", 0.9234, 0.9743, 0.6803], ["O", 0.9734, 0.4679, 0.7521], ["Be", 0.6307, 0.8774, 0.6887], ["Be", 0.4422, 0.0945, 0.8866], ["Al", 0.0465, 0.225, 0.9762], ["O", 0.1776, 0.5636, 0.3573], ["Be", 0.613, 0.6447, 0.5728], ["Be", 0.2419, 0.2254, 0.3635], ["Al", 0.4881, 0.4451, 0.9953], ["O", 0.4765, 0.7854, 0.0918], ["O", 0.3017, 0.9229, 0.1556], ["O", 0.9615, 0.1559, 0.0884], ["Al", 0.2667, 0.0598, 0.7277], ["Al", 0.7351, 0.2795, 0.67], ["O", 0.1928, 0.3816, 0.1684], ["O", 0.7375, 0.2799, 0.5186], ["Al", 0.8211, 0.5269, 0.4451], ["O", 0.3899, 0.0061, 0.9762], ["O", 0.6562, 0.856, 0.8174], ["O", 0.7604, 0.147, 0.7423], ["O", 0.3288, 0.9595, 0.6318], ["Al", 0.3425, 0.0246, 0.2631], ["O", 0.5215, 0.3775, 0.4929], ["O", 0.7177, 0.4164, 0.7382], ["O", 0.7739, 0.9664, 0.4752], ["O", 0.4092, 0.3406, 0.0886], ["O", 0.5738, 0.0845, 0.8536], ["Be", 0.5278, 0.6908, 0.0095], ["Al", 0.8879, 0.2807, 0.4733], ["Be", 0.7837, 0.7072, 0.6299], ["O", 0.0701, 0.7667, 0.2443], ["O", 0.4947, 0.0399, 0.2179], ["Be", 0.9952, 0.8816, 0.6086], ["Al", 0.233, 0.9338, 0.973], ["Al", 0.3192, 0.578, 0.289], ["O", 0.2591, 0.7779, 0.9924], ["Al", 0.3236, 0.7644, 0.1447], ["Al", 0.6033, 0.1485, 0.2718], ["Be", 0.5962, 0.2536, 0.5114], ["O", 0.501, 0.8867, 0.4339], ["O", 0.6572, 0.7762, 0.6082], ["Be", 0.1737, 0.2366, 0.5313], ["O", 0.5925, 0.3026, 0.2376], ["Be", 0.3144, 0.2941, 0.7836], ["O", 0.2686, 0.6113, 0.148], ["O", 0.7444, 0.5912, 0.5549], ["O", 0.5766, 0.2444, 0.66], ["Al", 0.8939, 0.0465, 0.546], ["Al", 0.0712, 0.2437, 0.7047], ["O", 0.3507, 0.162, 0.8098], ["O", 0.796, 0.6681, 0.7667], ["O", 0.1824, 0.5421, 0.9349], ["Al", 0.3735, 0.3818, 0.5473], ["Al", 0.3564, 0.8977, 0.4976], ["O", 0.3068, 0.6879, 0.7629], ["Al", 0.2733, 0.2626, 0.1252], ["Al", 0.553, 0.4942, 0.3991], ["O", 0.8682, 0.917, 0.1153], ["O", 0.1709, 0.1426, 0.6432], ["O", 0.9986, 0.1784, 0.8318], ["O", 0.9027, 0.7693, 0.5577], ["O", 0.0762, 0.9651, 0.014], ["Be", 0.4821, 0.75, 0.3891], ["Be", 0.7052, 0.7306, 0.8487], ["O", 0.831, 0.3536, 0.1533], ["Be", 0.0291, 0.7034, 0.5878], ["O", 0.2993, 0.2747, 0.472], ["Al", 0.1112, 0.0264, 0.3861], ["Al", 0.7026, 0.4316, 0.2009], ["O", 0.738, 0.1032, 0.2022], ["Be", 0.0238, 0.4576, 0.5991], ["Be", 0.7485, 0.9853, 0.1308], ["O", 0.3012, 0.1766, 0.2527], ["O", 0.8383, 0.806, 0.3135], ["Al", 0.5419, 0.4083, 0.7297], ["O", 0.92, 0.4273, 0.5068], ["O", 0.5161, 0.375, 0.8718], ["Al", 0.6763, 0.9796, 0.9071], ["Al", 0.6157, 0.9894, 0.4905], ["O", 0.821, 0.5139, 0.9528], ["Al", 0.9075, 0.4698, 0.0738], ["Be", 0.718, 0.5798, 0.0317], ["Al", 0.8871, 0.0724, 0.7903], ["O", 0.1105, 0.3483, 0.5954], ["O", 0.9366, 0.1921, 0.5931], ["O", 0.6386, 0.9595, 0.0512], ["O", 0.38, 0.3735, 0.6957], ["Al", 0.2501, 0.8257, 0.6966], ["O", 0.8961, 0.2123, 0.3441], ["O", 0.9132, 0.5984, 0.3453], ["Al", 0.4834, 0.9448, 0.0878], ["O", 0.3786, 0.7263, 0.3005], ["O", 0.056, 0.0078, 0.2442], ["O", 0.2685, 0.9752, 0.392], ["O", 0.027, 0.5496, 0.1412], ["O", 0.176, 0.3225, 0.8149], ["Be", 0.8305, 0.6709, 0.2606], ["O", 0.4379, 0.4736, 0.2901], ["O", 0.6091, 0.4843, 0.0876], ["O", 0.523, 0.5664, 0.666], ["Al", 0.1656, 0.5058, 0.0875], ["O", 0.3315, 0.7571, 0.5612], ["O", 0.4311, 0.5927, 0.9661], ["Al", 0.963, 0.8739, 0.2307], ["O", 0.7006, 0.4819, 0.3475], ["Be", 0.6085, 0.1162, 0.7244], ["O", 0.0085, 0.9596, 0.4801], ["O", 0.8386, 0.9977, 0.913], ["Al", 0.0524, 0.6194, 0.2786], ["Be", 0.9348, 0.9572, 0.0057], ["O", 0.7911, 0.5874, 0.1562], ["O", 0.1246, 0.1769, 0.413], ["O", 0.596, 0.0014, 0.6399]]}, "run_times": ["r²SCAN and HSE06 on the channel's crystal in our DFT code (4 atoms): 11 s on 16 vCPUs (Intel Xeon).", "melt, quench and vibrations of the glass with PET-MAD, 6 runs (131 atoms): 3,506 to 3,653 s each on 4 vCPUs (AMD EPYC).", "r²SCAN relaxation of the glass in our DFT code, 6 runs (131 atoms): 141 to 347 s each on 16 vCPUs (AMD EPYC, Intel Xeon).", "levels of the glass in our DFT code, once with HSE06 and twice with dielectric-dependent PBE0, 6 runs (131 atoms): 194 to 247 s each on 16 vCPUs (AMD EPYC, Intel Xeon).", "melt and quench of the insulator on the channel with PET-MAD, 10 runs (315 atoms): 1,652 to 4,198 s each on 16 vCPUs (AMD EPYC).", "r²SCAN relaxation of the stack in our DFT code, 10 runs (405 atoms): 335 to 1,091 s each on 16 vCPUs (AMD EPYC, Intel Xeon)."]}